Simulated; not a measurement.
{"formula": "Tl3Bi2MnSe6", "space_group": "C2/m", "property": "plasma frequency and Fermi velocity", "method": {"name": "r²SCAN+rVV10", "program": "The DFT code and BoltzTraP2 26.3.1", "known_error": "In our tests on 28 metals, its plasma frequencies missed the measured ones by 13% in the median and were mostly too high, most of all in the magnets Fe and FeSn, at 1.7 and 2.6 times the measured."}, "notes": ["BoltzTraP2 interpolated the bands from 1379 irreducible k-points. The sums over the Fermi surface are at 300 K, without spin–orbit coupling. The plasma frequency is Drude's, unscreened. All electrons are taken to have one mean free path λ, which isn't calculated. Correlations that make electrons heavier are left out.", "These are the figures of the magnetic order that is given, and can change much with that order.", "The remaining notes are on the crystal's structure and ground state.", "Without a U, r²SCAN+rVV10 can turn an insulating sulfide or selenide with moments into a metal, as r²SCAN did GaV₄S₈ in our tests, though most such metals had no gap in HSE06 either.", "r²SCAN+rVV10 can give a metal moments that are too large, or that the real one lacks, and can choose the wrong order."], "structure": {"cell": {"a": 7.17, "b": 12.345, "c": 7.768, "beta": 107.93}, "sites": [["Tl", "2a", 0, 0, 0], ["Tl", "4g", 0, 0.323, 0], ["Bi", "4h", 0, 0.1646, 0.5], ["Mn", "2d", 0, 0.5, 0.5], ["Se", "4i", 0.2636, 0, 0.7196], ["Se", "8j", 0.2207, 0.3475, 0.7064]], "relaxed_in": "r²SCAN+rVV10", "starting_structure": "a calculated one from the Alexandria database"}, "values": {"plasma_frequency_eV": 1.84, "rms_fermi_velocity_1e5_m_per_s": 3.35, "resistivity_times_mean_free_path_1e-16_ohm_m2": 52.2, "lowest_plasma_frequency_eV": 1.74, "highest_plasma_frequency_eV": 1.95, "resistivity_times_mean_free_path_along_best_axis_1e-16_ohm_m2": 46.9, "resistivity_times_mean_free_path_along_worst_axis_1e-16_ohm_m2": 58.0, "spin_polarisation_of_current_percent": 78}, "ground_state": {"method": "r²SCAN+rVV10", "program": "dft", "energy_above_hull_meV_per_atom": 25, "magnetic_order": "ferromagnetic"}, "notes_on_the_results": {"notes": ["The plasma frequency is 1.95 eV at 3° from [101], 1.82 at 2° from [10−1] and 1.74 along b, with a root mean square of 1.84.", "The resistivity times λ is 46.9 × 10⁻¹⁶ Ω m² at 4° from [101], 52.8 at 9° from [10−1] and 58.0 along b, with a harmonic mean of 52.2.", "The mean plasma frequency is 1.73 eV for the majority spin and 0.62 eV for the minority spin, which add in squares. In these sums the two spins have 0.29 and 0.02 states per eV and atom, with root-mean-square velocities of 3.29 and 4.06 × 10⁵ m/s. With one relaxation time, the current's spin polarisation is 78%, in favour of the majority spin.", "The remaining notes are on the crystal's structure and ground state.", "The ground state's Fermi level lies about 0.6 eV below a gap of about 0.5 eV, with 1 hole between them for every 12 atoms."]}, "run_times": {"this_property": ["r²SCAN+rVV10 single point with band energies, 8 runs (12 atoms, 294 k-points, spin-polarised): from 37 s (bands at 504 k-points) to 2.6 min (bands at 320 k-points) on 16 vCPUs, summing to 13 min.", "BoltzTraP2, band interpolation and Boltzmann transport, 4 runs (12 atoms): from 3 s (6 bands, 77 irreducible k-points) to 10 s (7 bands, 1,379 irreducible k-points) on 4 vCPUs (AMD EPYC), summing to 21 s.", "Together these used 3.6 vCPU-hours."]}}